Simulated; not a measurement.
{"material": "amorphous Ta₅₃La₄₇ oxide", "family": "amorphous high-κ oxides", "design": {"base": "Ta", "second": "La", "second_percent": 47, "third": null, "third_percent": 0, "fourth": null, "fourth_percent": 0, "nitrogen": 0}, "nominal_atomic_percent": {"La": 15.51, "O": 67.0, "Ta": 17.49}, "method": "One cell of this glass, which learned potentials quenched from the melt and DFT then relaxed. One cell's values scatter about the glass's. Springs kept the hot anions from pairing. So fast a quench leaves more disorder than a real glass has, and the composition may really crystallise or unmix. VASP then calculated the cells in r²SCAN+rVV10 at one k-point, without spin. A cell counts as relaxed if no force is over 0.15 eV/Å. A learned potential proposes how the ions follow a strain or a field, and directions in which it slides are pinned. That can leave one cell's modulus a fifth too high. The moduli are Voigt's averages, an upper bound. Neighbours are counted within 1.32 times the cation's usual distance to its three nearest anions, and their means are over the cations. The mean bond length averages each kind of bond's median. The formation energy is from the elements' crystals and molecules, whose runs had their own cutoff and k-meshes, with no correction. The electrons' responses are plain r²SCAN's. The spectrum is of independent electrons on a finer mesh, with the empty bands raised by HSE06's shift. Tauc's line is fitted where α is 30,000 to 200,000 per cm, and no gap is given where it ends well below the cells' lowest transitions. The index is at 633 nm, from ε∞ in a finite field, with that spectrum's dispersion.", "check_against_measurements": {"summary": "Against measurements on dense films and bulk glasses of oxides and oxynitrides, this method's mean error, and its root-mean-square error in a change, were: density 1% low and 5% (45 cases); Young's modulus 18% low and 21% (29 cases); index 1% high and 3% (34 cases); dielectric constant κ 3% low and 37% (76 cases); Tauc gap 13% low and 23% (31 cases, and 1 with no value). Over amorphous materials of all sorts, they were 1% high and 2% for 50 bond lengths, and 1% high and 13% for 53 coordination numbers. No formation energy or thermal conductivity was compared.", "properties": {"density": {"bar": "met", "least_change_taken_as_resolved": "12%"}, "Young's modulus": {"bar": "missed, with an error in a change of 21% (23% among films), against a bar of 11% and 64% for predicting no change", "least_change_taken_as_resolved": "26%"}, "refractive index": {"bar": "missed, with an error in a change of 4.1% among films, against a bar of 3.5% and 19% for predicting no change", "least_change_taken_as_resolved": "7%"}, "dielectric constant κ": {"bar": "missed, with an error in a change of 37% (45% among films), against a bar of 15% and 90% for predicting no change", "least_change_taken_as_resolved": "57%"}, "Tauc gap": {"bar": "missed, with an error in a change of 23%, against a bar of 9% and 39% for predicting no change", "least_change_taken_as_resolved": "26%"}, "mean bond length": {"bar": "missed, with an error in a change of 2.7% among films, against a bar of 2% and 22% for predicting no change", "least_change_taken_as_resolved": "4%"}, "mean coordination number": {"bar": "missed, with an error in a change of 13% (15% among films), against a bar of 10% and 69% for predicting no change", "least_change_taken_as_resolved": "17%"}}}, "known_limit": "In the comparison with measurements, five of nine films with much La or Zr had a calculated κ of 1.6 to 1.8 times the measured one, though two of LaLuO₃ had a third too little. So a rise in κ that comes from adding either may not be real.", "atoms_in_the_cell": {"La": 15, "O": 65, "Ta": 17}, "density_g_per_cm3": 7.269, "youngs_modulus_gpa": 83.145, "mean_coordination": 6.625, "mean_bond_length_angstrom": 2.25, "formation_energy_ev_per_atom": -3.421, "static_dielectric_constant": 21.419, "refractive_index": 2.074, "tauc_gap_ev": 5.048, "bulk_modulus_gpa": 76.09, "shear_modulus_gpa": 31.545, "electronic_dielectric_constant": 4.154, "hse06_gap_between_levels_at_gamma_ev": 4.977, "failures": [], "structure_from_the_learned_potential": {"cubic_cell_side_angstrom": 11.454, "positions_angstrom": {"La": [[10.372, 6.668, 6.341], [0.175, 2.196, 1.341], [7.879, 9.17, 7.57], [6.9, 6.746, 3.988], [0.352, 6.189, 2.117], [10.202, 1.687, 7.142], [2.267, 10.468, 5.436], [7.274, 4.618, 7.05], [3.554, 5.934, 5.103], [6.103, 6.354, 10.898], [0.127, 9.714, 1.322], [1.56, 4.564, 9.829], [5.534, 11.111, 11.116], [4.74, 2.097, 4.8], [6.367, 3.302, 1.635]], "O": [[4.564, 3.704, 3.096], [9.444, 8.656, 1.785], [10.226, 6.089, 4.056], [2.356, 5.413, 3.088], [0.009, 6.392, 8.659], [7.343, 4.316, 11.322], [2.62, 1.108, 6.272], [4.663, 6.981, 3.252], [3.937, 9.328, 4.065], [4.857, 8.081, 0.53], [10.875, 4.01, 2.653], [10.237, 0.107, 0.618], [10.674, 4.863, 10.711], [0.806, 2.02, 10.573], [6.036, 10.597, 8.494], [3.669, 3.677, 10.635], [8.077, 1.806, 2.478], [7.154, 2.466, 5.335], [3.363, 0.506, 3.733], [0.67, 10.367, 10.336], [5.916, 4.486, 9.001], [8.582, 5.995, 9.9], [11.413, 11.417, 5.698], [3.047, 0.332, 11.194], [11.182, 7.429, 0.084], [8.891, 3.213, 8.77], [0.259, 9.431, 3.883], [1.446, 6.268, 6.438], [9.464, 2.606, 0.263], [9.951, 8.546, 9.162], [9.532, 10.971, 8.32], [3.275, 4.273, 7.955], [2.939, 3.652, 5.34], [2.541, 2.529, 1.78], [1.626, 4.802, 0.693], [4.058, 10.307, 1.645], [3.309, 8.199, 6.705], [8.164, 6.839, 7.068], [8.671, 0.053, 5.847], [4.732, 5.134, 0.96], [9.769, 2.303, 4.598], [4.963, 1.36, 1.367], [0.71, 9.016, 7.542], [7.911, 4.537, 3.373], [4.825, 11.047, 6.019], [7.303, 1.296, 11.148], [9.593, 8.91, 5.839], [9.376, 11.171, 3.359], [2.651, 6.72, 9.252], [9.451, 4.492, 5.984], [6.554, 8.873, 5.583], [6.438, 0.236, 3.978], [0.554, 3.205, 7.222], [7.427, 10.653, 1.164], [2.141, 8.074, 1.875], [1.33, 0.171, 1.861], [4.844, 2.223, 7.2], [0.532, 0.36, 8.257], [3.19, 10.94, 8.577], [6.448, 9.03, 2.93], [7.432, 8.52, 10.896], [5.139, 1.405, 9.498], [5.775, 5.47, 5.526], [7.246, 6.831, 1.589], [2.66, 2.064, 8.785]], "Ta": [[10.298, 10.291, 4.752], [4.542, 3.225, 9.091], [1.974, 7.493, 7.732], [3.955, 8.385, 2.117], [11.138, 10.142, 8.732], [3.229, 4.365, 1.786], [8.513, 0.74, 0.951], [7.687, 8.648, 1.281], [4.702, 0.271, 7.857], [3.243, 0.626, 1.869], [8.985, 3.943, 10.473], [10.274, 6.846, 10.028], [5.665, 10.0, 4.445], [9.591, 4.241, 4.058], [1.828, 0.661, 9.824], [8.156, 1.176, 4.422], [2.334, 2.848, 6.909]]}}, "structure_relaxed_by_dft": {"cubic_cell_side_angstrom": 11.23, "positions_angstrom": {"La": [[10.187, 6.461, 6.759], [0.297, 2.29, 1.28], [7.566, 9.15, 7.14], [6.822, 6.781, 4.278], [0.337, 6.19, 2.166], [9.89, 1.713, 6.98], [1.86, 10.505, 4.783], [7.198, 4.365, 6.859], [3.376, 5.819, 5.136], [5.281, 6.243, 10.296], [0.827, 9.689, 1.109], [1.37, 4.599, 9.522], [5.591, 10.738, 10.798], [4.953, 2.468, 4.54], [7.052, 3.935, 1.706]], "O": [[4.89, 3.816, 2.486], [8.534, 8.283, 2.869], [10.686, 5.809, 4.458], [2.37, 5.207, 3.002], [0.358, 6.745, 9.1], [7.222, 4.574, 10.739], [2.483, 0.882, 6.473], [4.572, 6.87, 3.418], [3.556, 9.131, 3.741], [5.462, 8.244, 0.367], [10.668, 3.967, 2.608], [10.303, 0.299, 0.615], [10.25, 5.154, 10.981], [0.357, 2.303, 10.06], [5.689, 10.283, 8.306], [3.977, 3.971, 10.686], [7.824, 1.814, 2.378], [7.213, 2.308, 5.382], [3.8, 0.479, 3.626], [0.438, 10.117, 9.934], [5.731, 4.465, 8.654], [9.076, 5.548, 8.869], [10.879, 10.725, 5.267], [2.002, 0.563, 0.128], [10.781, 7.714, 0.426], [8.607, 2.872, 8.599], [0.078, 8.853, 3.355], [1.485, 6.034, 6.847], [9.141, 2.775, 0.381], [9.597, 8.305, 8.667], [9.195, 10.769, 7.925], [3.204, 4.212, 7.861], [2.794, 3.43, 5.111], [2.656, 2.532, 1.856], [1.547, 4.577, 0.59], [3.57, 9.985, 1.232], [3.465, 7.806, 6.628], [7.649, 6.607, 6.555], [8.293, 10.856, 5.446], [4.06, 6.141, 0.986], [9.75, 2.131, 4.523], [4.883, 1.143, 1.024], [0.817, 8.838, 7.247], [8.064, 4.646, 3.797], [4.551, 10.741, 5.932], [7.435, 0.959, 10.74], [9.366, 8.388, 5.619], [9.103, 10.975, 2.987], [3.114, 6.742, 9.298], [9.524, 4.183, 6.223], [6.227, 8.848, 5.276], [6.272, 0.341, 3.805], [0.624, 3.152, 7.225], [7.655, 10.079, 0.858], [2.187, 7.785, 1.751], [1.381, 0.202, 2.625], [4.574, 2.195, 7.038], [0.38, 0.395, 7.954], [2.986, 10.799, 8.836], [5.905, 8.974, 2.658], [8.154, 7.529, 10.905], [5.098, 1.382, 9.282], [5.457, 4.84, 5.317], [6.919, 6.37, 1.817], [2.629, 2.139, 8.898]], "Ta": [[9.806, 9.578, 4.209], [4.46, 3.158, 9.029], [2.146, 7.454, 7.833], [4.051, 8.004, 1.969], [10.786, 9.852, 8.298], [3.261, 4.415, 1.575], [8.5, 0.616, 0.952], [7.377, 8.175, 1.36], [4.329, 0.253, 7.699], [3.272, 0.641, 1.802], [8.847, 3.937, 10.113], [9.911, 6.94, 10.166], [5.206, 10.023, 4.221], [9.769, 4.136, 4.288], [1.418, 0.786, 9.571], [8.073, 1.02, 4.22], [2.376, 2.746, 6.789]]}}, "run_times": ["melt and quench on the learned potential PET-MAD-S 1.6 (with VASP's single points, to correct its pressure), 6 runs (97 to 103 atoms): 5,415 to 10,249 s each on 4 vCPUs (AMD EPYC, Intel Xeon).", "r²SCAN+rVV10 relaxation in VASP, 6 runs (97 to 103 atoms): 1,253 to 5,724 s each on 16 vCPUs (AMD EPYC, Intel Xeon).", "r²SCAN response to a field in VASP, 4 runs (97 to 103 atoms): 2,781 to 4,690 s each on 16 vCPUs (AMD EPYC).", "r²SCAN+rVV10 force constants in VASP, 4 runs (97 to 103 atoms): 1,028 to 1,327 s each on 16 vCPUs (AMD EPYC).", "r²SCAN+rVV10 elastic constants in VASP, 6 runs (97 to 103 atoms): 1,438 to 5,231 s each on 16 vCPUs (AMD EPYC, Intel Xeon).", "HSE06 levels in VASP, 4 runs (97 to 103 atoms): 390 to 708 s each on 16 vCPUs (AMD EPYC, Intel Xeon).", "r²SCAN optical spectrum in VASP, 4 runs (97 to 103 atoms): 1,143 to 1,573 s each on 16 vCPUs (AMD EPYC).", "r²SCAN response to a field in VASP (again, by damped steps, as the Born charges had missed their sum rule) (103 atoms): 4,617 s on 16 vCPUs (AMD EPYC)."]}